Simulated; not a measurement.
{"fragment": "CH3C(CH2)C(CH3)CH3", "formula": "C6H11", "face": "CsCl-type RuSi(110)", "about": "Part of a network of reactions for the thermal atomic layer deposition of RuSi on itself. The slab was cut from the crystal at rev-vdW-DF2's lattice (a = 2.931 Å), and is 6.3 Å thick, with its lowest 50% of atoms held and Ru and Si outermost. In rev-vdW-DF2 it had the lowest surface energy of 8 endings of 5 low-index faces that aren't polar, each in its smallest cell, at chemical potentials midway between those of the film's equilibria with its two neighbouring solids. In rev-vdW-DF2's tests of this slab with Cl, CO and an adatom, a finer k-mesh than the energies' moved an energy of adsorption by up to 0.03 eV (1.5%), a wider cell (where the site was the same) by 0.02 eV (1.1%), and more held layers by 0.04 eV (2.2%), where the percentages are of those energies' mean size. The film is taken to be this form of the crystal, though it may grow in another, or be amorphous.", "method": "Plane-wave PAW DFT. rev-vdW-DF2 made the structures and vibrations, from starts that learned potentials proposed, and r²SCAN+rVV10, optB88-vdW and RPBE are single points on those structures. optB88-vdW is close kin to rev-vdW-DF2, so their agreement shows little, and RPBE has no dispersion, so it binds large fragments too weakly. A star marks what is adsorbed. Each fragment is alone in its cell on a clean face, where a film that grows is crowded and rough. Energies are electronic, with no zero-point energy unless they say so. The slab is Ru32Si32, with its lowest 32 atoms held, in a cell of 0.97 nm² by 25 Å, with a dipole correction. Its k-mesh is 2×2 shifted for structures and 3×3 for energies, which are extrapolated from a Gaussian smearing of 0.2 eV. Each energy had a search for lower electronic states. rev-vdW-DF2's also tested for a magnet, and the other methods have spin only where it found one. Free molecules and solids were relaxed in rev-vdW-DF2 too, in cells and meshes of their own, and each method has one cutoff for them and the slab. Atoms count as bonded within 1.22 times the sum of their covalent radii plus 0.1 Å, and hollows of different stacking aren't told apart. Wavenumbers are with the slab held still, so by the reduced mass the stretch of a bond to one of its atoms is too low, by up to about half where that atom is much the lighter.", "search": "The learned potential PET-MAD relaxed 112 starts, which were made by docking it at random sites. It then tried 96 changes to the lowest. Another learned potential relaxed 144 more starts. DFT relaxed 5 of the proposed structures.", "known_errors": ["Against 9 binding energies of H, O and small molecules on Ru, Rh and Ir, derived from measurements, the mean absolute error was 0.33 eV (29% of the mean size) in rev-vdW-DF2, 0.49 (43%) in r²SCAN+rVV10, 0.33 (29%) in optB88-vdW and 0.29 (25%) in RPBE. In rev-vdW-DF2, all of them were too strong. RPBE's error is mostly that of NH₃ and two alkanes, which it binds too weakly or not at all. In rev-vdW-DF2, 7 differences between them of over 0.2 eV (0.61 on average) were 25% off, and 100% had the right sign. So rev-vdW-DF2 missed our pass mark (0.2 eV and 25%, with differences under 50% off and 85% right in sign). Trends between faces are barely tested. No measured case had a halogen, a precursor or a large ligand, or was on Mo or a compound.", "A random 75 early fragments were searched again, about three times as hard and from another seed. In rev-vdW-DF2 that found a state over 0.1 eV lower (3% of a mean formation energy) in 6 of them, by at most 0.8 eV. The larger ones among them had had about 50 to 65 starts on PET-MAD, where later ones have 112."], "formation_energy_eV": {"reaction": "6 CH4(g) → CH3C(CH2)C(CH3)CH3* + 6.5 H2(g)", "rev-vdW-DF2": 4.11, "r²SCAN+rVV10": 4.66, "optB88-vdW": 4.1, "RPBE": 6.41, "range": "2.31 eV, 48% of their mean size (0.56 eV without RPBE)", "signs": "agree"}, "in_rev-vdW-DF2": {"bonded": "C to 1 Ru (×2)", "bonds_to_the_slab_Å": {"C1–Ru(s)": [2.22], "C9–Ru(s)": [2.38]}, "own_bonds_Å": {"C1–C4": 1.47, "C4–C5": 1.51, "C4–C9": 1.43, "C9–C10": 1.52, "C9–C14": 1.52}, "bader_charge_e": -0.21, "bader_charges_e": {"C1": -0.16, "C4": -0.06, "C5": 0.01, "C9": -0.09, "C10": 0.03, "C14": 0.02}, "work_function_eV": {"clean": 5.14, "with_it": 4.27}, "d_band_centre_of_the_bonded_atoms_when_clean_eV": -1.33, "largest_move_of_a_slab_atom_Å": 0.21, "wavenumbers_cm-1": "49 78 86 161 199 216 247 250 257 321 348 398 411 452 468 562 681 704 856 917 941 966 979 990 1010 1036 1119 1150 1232 1346 1351 1359 1379 1406 1412 1419 1421 1439 1448 1458 2887 2892 2903 2967 2969 2975 2998 3011 3018 3030 3061", "poses_and_their_eV_above_it_on_the_structures_mesh": [["C to 1 Ru (×2)", 0.0], ["C to 1 Ru; C to 1 Si", 0.23], ["C to 1 Ru", 0.29], ["C to 1 Ru and 1 Si; C to 1 Ru (×2)", 0.49]], "structure_Å": "C1 0.00 0.00 2.15; H2 0.76 -0.72 2.47; H3 -0.97 -0.24 2.60; C4 0.36 1.41 2.33; C5 -0.75 2.28 2.89; H6 -1.74 1.91 2.59; H7 -0.68 2.20 3.99; H8 -0.69 3.34 2.62; C9 1.71 1.87 2.42; C10 1.97 3.24 3.03; H11 2.99 3.59 2.79; H12 1.27 4.02 2.71; H13 1.92 3.16 4.14; C14 2.77 0.89 2.89; H15 2.66 0.77 3.99; H16 3.79 1.27 2.70; H17 2.71 -0.11 2.45; Ru(s) -0.28 -0.30 -0.03; Ru(s) 1.43 2.06 0.06"}, "run_times": ["a search for a fragment's poses with the learned potential PET-MAD (81 atoms): 374 s on 16 vCPUs (AMD EPYC).", "relaxations with a learned potential, and not DFT (81 atoms): 17 s on one shared H100.", "rev-vdW-DF2 relaxation of a slab, 6 runs (64 to 81 atoms): 22 to 178 s each on 16 vCPUs (AMD EPYC, Intel Xeon).", "rev-vdW-DF2 single point on a slab, with a search for lower electronic states, 3 runs (64 to 81 atoms): 13 to 702 s each on 16 vCPUs (AMD EPYC, Intel Xeon).", "r²SCAN+rVV10 single point on a slab, with a search for lower electronic states, 2 runs (64 to 81 atoms): 79 to 224 s each on 16 vCPUs (AMD EPYC, Intel Xeon).", "optB88-vdW single point on a slab, with a search for lower electronic states, 2 runs (64 to 81 atoms): 22 to 102 s each on 16 vCPUs (AMD EPYC, Intel Xeon).", "RPBE single point on a slab, with a search for lower electronic states, 2 runs (64 to 81 atoms): 19 to 21 s each on 16 vCPUs (AMD EPYC).", "rev-vdW-DF2 force constants of an adsorbate by finite differences in the DFT code, 3 runs (81 atoms): 302 to 1,331 s each on 16 vCPUs (AMD EPYC, Intel Xeon)."]}